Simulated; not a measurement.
{"formula": "Sc2Au2Al", "space_group": "P4/mbm", "property": "Mössbauer parameters", "of": {"nucleus": "197Au"}, "method": {"name": "r²SCAN", "program": "dft", "known_error": "Those of linear gold(I) were 11 to 38% too small, and those of square-planar gold(III) up to 1.9 mm/s off, most of all where the measured one is near zero."}, "notes": ["Spin–orbit coupling is left out, which can move the gradients at and beside Au. In our tests it moved some heavy elements' by next to nothing, and Bi's in Bi₂Se₃ by over half.", "The line was fitted to shifts from −1.47 to +2.45 mm/s, so one outside that range may be further off."], "structure": {"cell": {"a": 7.401, "c": 3.544}, "sites": [["Sc", "4g", 0.1665, 0.6665, 0], ["Au", "4h", 0.3647, 0.8647, 0.5], ["Al", "2b", 0, 0, 0.5]], "relaxed_in": "r²SCAN", "starting_structure": "a calculated one from the Alexandria database"}, "values": {"sites": {"Au": {"isomer_shift_mm_per_s": null, "quadrupole_splitting_mm_per_s": 2.21, "Vzz_1e21_V_per_m2": 19.9, "asymmetry": 0.55, "Vzz_axis": "along c"}}}, "ground_state": {"method": "r²SCAN", "program": "dft", "energy_above_hull_meV_per_atom": 74, "magnetic_order": "none"}, "notes_on_the_results": {"notes": ["The parameters are for atoms at rest. Velocities are for the γ ray of 77.3 keV. The splitting has the sign of eQVzz, for the ground level's tabulated quadrupole moment Q of +547 mb (Stone, IAEA, INDC(NDS)-0833, 2021).", "At Au the isomer shift comes out as +6.41 mm/s.", "By Löwdin's projections in the DFT code, Au's d orbitals hold 9.56 electrons, and dxy + dx²−y² − (dxz + dyz)/2 − dz² is −0.01, with z along the axis of Vzz. These counts move charge from anions to cations, so they compare only between sites with like neighbours, and to about 0.03 electron. A positive imbalance makes Vzz more positive, but uneven p orbitals, which aren't counted, often outweigh it.", "The isomer shift is against a source in Pt, from the density at the nucleus by a straight line that is fitted to the measured shifts of 12 sites. It misses those by nearly a fifth of their range, so the shift isn't given as a value."]}, "run_times": {"this_property": ["r²SCAN single point with electric field gradients (10 atoms, 2,106 k-points): 94 s on 4 vCPUs (Intel Xeon).", "r²SCAN single point with electric field gradients on a coarser k-mesh as a check (10 atoms, 980 k-points): 56 s on 4 vCPUs (Intel Xeon).", "r²SCAN single point (10 atoms, 448 k-points): 16 s on 4 vCPUs (AMD EPYC).", "Together these used 11 vCPU-minutes."]}}